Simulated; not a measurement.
{"title": "The residual resistivity of TiN (rock salt) with W on sites of Ti, 2.9 for each 100 of all its sites, which is 6% of its Ti sites", "composition, at.%": {"Ti": 47.1, "N": 50.0, "W": 2.9}, "the perfect crystal": "TiN (rock salt), Fm-3m (225)", "series": ["The residual resistivity of TiN (rock salt) with W on sites of Ti", "The residual resistivity of TiN (rock salt) with defects, about 3 for each 100 of all the crystal's sites", "The residual resistivity of nitrides with W on sites of the other element, about 3 for each 100 of all the crystal's sites"], "method": "The Kubo–Greenwood formula, summed by our own script on the levels and velocities of plane-wave PAW DFT in VASP 6.6.1, in r²SCAN, PBEsol and LDA, all on structures that PBEsol relaxed at 520 eV on 2×2×2 k-points. Each method has one self-consistent run on each cell, on 8 other inequivalent k-points, at 400 eV, with a Gaussian smearing of 0.1 eV and the PBE PAW datasets N, Ti_pv and W. The runs have no spin, and no moments were tried. A periodic cell conducts perfectly by itself, so each one's conductivity, as a mean over directions, was summed with an added scattering rate η of 0.1 to 0.5 eV (a Lorentzian's half width), and fitted to 1/(ρ + aη) + cη. The result is the cells' mean ρ, and the extrapolation is our own. The atoms are at rest, so it leaves out phonons, as well as grain boundaries, surfaces, spin–orbit coupling and localisation beyond the cell.", "structures found by": "Three supercells of different shapes each had 104 Ti and 104 N sites. In each, 6 random Ti atoms were replaced by W. Each cell was shaken and relaxed on the learned potential PET-MAD, and PBEsol then relaxed its atoms and its cell. The disorder is frozen in, and wasn't annealed. We didn't calculate whether the crystal would hold so much, or would hold it in this form, so a real film may instead have other defects, clusters or a second phase.", "our tests": "We compared about 680 of our results with about 3 defects for each 100 sites, in PBEsol, with the dilute limit by another method and program, which they needn't match exactly. In hosts with ample carriers, about 530 defects with no spin gave a median of 0.99 times that limit, with four fifths between 0.78 and 1.22 times, and all between 0.3 and 2.5. Another 70 weak scatterers, whose limit is under 5 µΩ·cm, gave 0.8 to 2.3 times, and 34 that were run with spin 0.2 to 1.9. In semimetals and other hosts with few carriers, 46 gave 0.1 to 3.3 times. That leaves out the cases that we call unresolved and ten whose guests lay in another place, and no larger amount was compared. The functionals share these errors, so their spread is no bound on them.", "lab check": "This method narrowly passed its lab check on crystals. r²SCAN (or PBEsol, for three with moments) was off by a factor of 1.32 on average, where our limit for passing is 1.35, against the measured residual resistivities of 21 crystals with 2 to 26% of vacancies or solutes. It gave 0.6 to 1.3 times the measured value, but 3.5 times for one nitride whose perfect crystal is unstable. It put in the right order all ten pairs that differ only in amount, and whose measured values differ by over 20%. None had interstitials or exchanged atoms, and none was of NiAl, TiN, Ru, Mo, Rh or Ir.", "results": {"r²SCAN": {"the residual resistivity, in µΩ·cm": 12.0, "the same from each cell alone, µΩ·cm": [11.9, 12.0, 12.2], "the same from η of 0.2 to 0.6 eV, µΩ·cm": 13.6, "the same for the perfect crystal, which should give zero, µΩ·cm": 0.2, "states at the Fermi level, per eV and atom": 0.39, "the perfect crystal's states there": 0.41}, "PBEsol": {"the residual resistivity, in µΩ·cm": 10.6, "the same from each cell alone, µΩ·cm": [10.2, 10.8, 10.7], "the same from η of 0.2 to 0.6 eV, µΩ·cm": 11.9, "the same for the perfect crystal, which should give zero, µΩ·cm": 0.2, "states at the Fermi level, per eV and atom": 0.4, "the perfect crystal's states there": 0.42}, "LDA": {"the residual resistivity, in µΩ·cm": 10.4, "the same from each cell alone, µΩ·cm": [10.0, 10.6, 10.6], "the same from η of 0.2 to 0.6 eV, µΩ·cm": 11.8, "the same for the perfect crystal, which should give zero, µΩ·cm": 0.2, "states at the Fermi level, per eV and atom": 0.4, "the perfect crystal's states there": 0.42}}, "the methods' range, as % of their mean": 15, "the resistivity over the number of defects for each 100 of all the sites, µΩ·cm": {"r²SCAN": 4.2, "PBEsol": 3.7, "LDA": 3.6}, "each element's rough share of the states at the Fermi level within the atoms' spheres, in r²SCAN, %": {"Ti": 83, "N": 11, "W": 5}, "the relaxed cells, in PBEsol": {"density, g/cm³": 6.18, "the perfect crystal's density, g/cm³": 5.51, "swelling over the perfect crystal with as many sites, % by volume (unsure by 0.5 points or more)": 0.4, "the largest principal strain of any cell against the perfect crystal, at equal volumes, % (unsure by up to 2 points)": 0.2, "rms move of the atoms from their sites, Å": 0.02, "shortest and typical distance from an atom of the first element to the nearest of the second, Å": {"W–W": [2.73, 4.55], "W–Ti": [2.87, 2.93], "W–N": [2.1, 2.12], "Ti–Ti": [2.91, 2.96], "Ti–N": [2.05, 2.1], "N–N": [2.87, 2.96]}}, "the first cell": {"vectors, Å": [[6.327, -8.432, 6.333], [-10.534, -6.32, -0.004], [4.212, -6.324, -10.548]], "atoms, Å": [["N", -2.09, -16.86, -4.2], ["N", -2.1, -8.43, -8.44], ["N", 6.33, -14.76, -2.15], ["N", 8.42, -12.65, -2.11], ["N", 0.0, -16.89, -2.11], ["N", 2.11, -10.54, -6.33], ["N", 4.22, -8.43, -6.33], ["N", -4.22, -12.64, -6.3], ["N", 0.0, -14.75, -4.25], ["N", 2.11, -12.64, -4.22], ["N", 4.21, -10.54, -4.21], ["N", -4.21, -14.76, -4.23], ["N", 2.14, -14.75, -2.11], ["N", 4.22, -12.65, -2.1], ["N", 6.32, -10.55, -2.11], ["N", -2.14, -14.75, -2.11], ["N", -4.21, -8.43, -6.33], ["N", 4.19, -14.75, 0.01], ["N", 6.32, -12.62, 0.01], ["N", -2.09, -16.86, 0.0], ["N", -2.11, -10.54, -6.33], ["N", 0.0, -8.46, -6.33], ["N", 2.14, -6.32, -6.32], ["N", -6.32, -10.54, -6.33], ["N", -2.1, -12.65, -4.22], ["N", 0.01, -10.53, -4.22], ["N", 2.11, -8.43, -4.25], ["N", 4.21, -6.33, -4.21], ["N", -4.21, -10.54, -4.22], ["N", 0.0, -12.62, -2.11], ["N", 2.11, -10.57, -2.11], ["N", 4.25, -8.43, -2.11], ["N", -4.21, -12.64, -2.11], ["N", 0.01, -14.75, 0.03], ["N", 2.11, -12.65, 0.0], ["N", 4.21, -10.54, 0.0], ["N", -4.21, -14.76, 0.01], ["N", -4.21, -6.32, -4.22], ["N", 4.22, -12.65, 2.11], ["N", 6.33, -10.54, 2.11], ["N", -2.11, -14.75, 2.11], ["N", -2.1, -8.43, -4.23], ["N", 0.0, -6.32, -4.19], ["N", 2.1, -4.22, -4.23], ["N", -6.32, -8.43, -4.23], ["N", -2.11, -10.54, -2.11], ["N", -0.02, -8.43, -2.11], ["N", 2.11, -6.29, -2.11], ["N", -6.32, -10.54, -2.11], ["N", -2.1, -12.65, 0.0], ["N", 0.0, -10.54, 0.0], ["N", 2.11, -8.43, 0.03], ["N", 4.21, -6.33, 0.0], ["N", -4.21, -10.53, 0.0], ["N", 0.0, -12.65, 2.11], ["N", 2.11, -10.55, 2.11], ["N", 4.22, -8.43, 2.11], ["N", -4.21, -12.64, 2.07], ["N", -6.32, -6.32, -2.11], ["N", 2.11, -12.65, 4.22], ["N", 4.21, -10.54, 4.22], ["N", -4.21, -14.75, 4.22], ["N", -4.21, -8.43, -2.11], ["N", -2.11, -6.32, -2.11], ["N", -0.01, -4.22, -2.11], ["N", -8.42, -8.43, -2.11], ["N", -2.1, -8.43, 0.0], ["N", 0.0, -6.33, -0.01], ["N", 2.11, -4.21, 0.0], ["N", -6.32, -8.42, 0.0], ["N", -2.11, -10.54, 2.11], ["N", 0.0, -8.43, 2.11], ["N", 2.11, -6.32, 2.11], ["N", -6.31, -10.54, 2.07], ["N", -2.11, -12.64, 4.22], ["N", 0.0, -10.54, 4.22], ["N", 2.11, -8.44, 4.22], ["N", 4.15, -6.39, 4.22], ["N", 0.07, -16.79, -6.32], ["N", -6.32, -4.21, 0.0], ["N", 6.33, -16.87, -4.22], ["N", 8.43, -14.76, -4.22], ["N", 0.0, -18.96, -4.2], ["N", -4.21, -6.32, -0.01], ["N", -2.11, -4.22, 0.0], ["N", 0.0, -2.1, 0.0], ["N", -8.43, -6.32, -0.03], ["N", -4.21, -8.43, 2.11], ["N", -2.11, -6.32, 2.1], ["N", 0.0, -4.21, 2.11], ["N", -4.21, -14.79, -8.44], ["N", 2.11, -14.75, -6.33], ["N", 4.22, -12.65, -6.33], ["N", 6.33, -10.54, -6.32], ["N", -2.11, -14.76, -6.33], ["N", 2.11, -16.86, -4.22], ["N", 4.21, -14.75, -4.22], ["N", 6.32, -12.65, -4.22], ["N", -2.08, -12.65, -8.45], ["N", 0.0, -10.53, -8.45], ["N", 2.1, -8.43, -8.44], ["N", 4.18, -6.32, -8.45], ["N", -4.21, -10.51, -8.44], ["N", 0.0, -12.63, -6.33], ["Ti", 6.28, -12.66, -6.33], ["Ti", 2.11, -18.96, -4.21], ["Ti", 4.21, -16.87, -4.21], ["Ti", 6.33, -14.75, -4.26], ["Ti", 8.43, -12.65, -4.22], ["Ti", 0.02, -12.64, -8.45], ["Ti", 2.1, -10.54, -8.44], ["Ti", 4.22, -8.43, -8.44], ["Ti", 0.01, -14.7, -6.35], ["Ti", 2.13, -12.64, -6.33], ["Ti", 4.2, -10.54, -6.33], ["Ti", 0.01, -16.86, -4.21], ["Ti", 2.11, -14.75, -4.23], ["Ti", 4.21, -12.64, -4.21], ["Ti", 6.32, -10.54, -4.22], ["Ti", 0.01, -18.98, -2.1], ["Ti", 2.11, -16.83, -2.1], ["Ti", 4.25, -14.75, -2.1], ["Ti", 6.32, -12.65, -2.11], ["Ti", -2.1, -10.54, -8.44], ["Ti", 0.0, -8.43, -8.44], ["Ti", 2.08, -6.33, -8.43], ["Ti", -4.23, -14.73, -6.34], ["Ti", -2.13, -12.63, -6.33], ["Ti", 0.01, -10.56, -6.34], ["Ti", 2.12, -8.43, -6.35], ["Ti", 4.23, -6.33, -6.33], ["Ti", -2.09, -14.75, -4.22], ["Ti", 0.01, -12.64, -4.21], ["Ti", 2.1, -10.53, -4.22], ["Ti", 4.21, -8.43, -4.22], ["Ti", -2.11, -16.86, -2.09], ["Ti", 2.12, -12.67, -2.11], ["Ti", 4.22, -10.54, -2.1], ["Ti", 0.02, -16.86, 0.0], ["Ti", 2.1, -14.75, 0.01], ["Ti", 4.21, -12.64, 0.0], ["Ti", 6.32, -10.53, 0.0], ["Ti", -4.22, -10.54, -6.33], ["Ti", -2.12, -8.44, -6.34], ["Ti", 2.11, -4.21, -6.33], ["Ti", -4.21, -12.65, -4.19], ["Ti", -2.1, -10.54, -4.22], ["Ti", 0.0, -8.42, -4.22], ["Ti", 2.11, -6.33, -4.21], ["Ti", -4.21, -14.76, -2.12], ["Ti", -2.11, -12.64, -2.11], ["Ti", 0.0, -10.52, -2.1], ["Ti", 4.22, -6.32, -2.11], ["Ti", -2.09, -14.75, 0.02], ["Ti", 0.01, -12.64, 0.0], ["Ti", 2.1, -10.54, 0.01], ["Ti", 4.21, -8.44, 0.01], ["Ti", -2.11, -16.86, 2.1], ["Ti", 0.0, -14.75, 2.13], ["Ti", 2.11, -12.66, 2.11], ["Ti", 4.22, -10.54, 2.1], ["Ti", -6.32, -10.54, -4.21], ["Ti", -4.21, -8.42, -4.22], ["Ti", -2.1, -6.33, -4.21], ["Ti", 0.0, -4.22, -4.21], ["Ti", -4.21, -10.53, -2.12], ["Ti", -2.12, -8.44, -2.11], ["Ti", 0.0, -6.32, -2.09], ["Ti", 2.1, -4.19, -2.12], ["Ti", -4.21, -12.65, -0.03], ["Ti", -2.1, -10.54, 0.0], ["Ti", 0.0, -8.44, 0.0], ["Ti", 2.11, -6.32, -0.01], ["Ti", -4.22, -14.75, 2.13], ["Ti", -2.1, -12.64, 2.11], ["Ti", 0.0, -10.54, 2.1], ["Ti", 2.11, -8.43, 2.14], ["Ti", 4.22, -6.32, 2.12], ["Ti", -2.08, -14.78, 4.2], ["Ti", 0.02, -12.64, 4.22], ["Ti", 2.09, -10.55, 4.22], ["Ti", 4.21, -8.48, 4.22], ["Ti", -6.31, -8.43, -2.11], ["Ti", -4.22, -6.33, -2.11], ["Ti", -2.11, -4.2, -2.12], ["Ti", 0.01, -2.12, -2.1], ["Ti", -6.32, -10.54, -0.02], ["Ti", -4.21, -8.42, 0.01], ["Ti", -2.1, -6.32, -0.01], ["Ti", 0.0, -4.21, 0.0], ["Ti", -4.21, -10.55, 2.13], ["Ti", -2.11, -8.43, 2.11], ["Ti", -0.01, -6.32, 2.09], ["Ti", 2.12, -4.23, 2.12], ["Ti", -2.06, -10.52, 4.22], ["Ti", 0.01, -8.43, 4.21], ["Ti", -8.43, -8.43, 0.01], ["Ti", -6.33, -6.31, -0.01], ["Ti", -4.21, -4.22, 0.0], ["Ti", -2.1, -2.11, 0.01], ["Ti", -4.21, -14.75, 6.31], ["Ti", -6.31, -8.43, 2.11], ["W", -2.05, -16.92, -6.35], ["W", -4.21, -12.65, -8.44], ["W", -0.01, -14.75, -2.12], ["W", 0.01, -6.33, -6.33], ["W", 2.12, -8.43, -2.11], ["W", -4.27, -12.59, 4.21]]}, "run_times": ["relaxations with the learned potential PET-MAD, and not DFT, 4 runs (208 atoms): 31 to 42 s each on 4 vCPUs (AMD EPYC).", "PBEsol relaxation, in VASP, 4 runs (208 atoms): 1,105 to 3,920 s each on 32 vCPUs (AMD EPYC, Intel Xeon).", "r²SCAN single point with optical matrix elements, in VASP, 6 runs (208 atoms): 1,871 to 2,478 s each on 32 vCPUs (AMD EPYC).", "PBEsol single point with optical matrix elements, in VASP, 6 runs (208 atoms): 1,617 to 2,740 s each on 32 vCPUs (AMD EPYC).", "LDA single point with optical matrix elements, in VASP, 6 runs (208 atoms): 1,450 to 2,554 s each on 32 vCPUs (AMD EPYC)."]}